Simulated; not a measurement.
{"formula": "VCrRh6", "space_group": "P4/mmm", "property": "orbital make-up of the electronic states", "method": {"name": "r²SCAN, with Löwdin's projections of the states", "program": "our DFT code", "known_error": "In our tests on 61 crystals, our DFT code and VASP agreed within 0.05 eV on a centre and 1 point on a share nine times in ten, but another choice of orbitals often changes a share by 10 to 60% of itself, and typically moves a centre by 0.1 eV, or by 0.3 for an early metal's d and 0.7 for a metal's p."}, "notes": ["Our DFT code projects the states on free atoms' orbitals, made orthogonal by Löwdin's method, and our own script averages over energy, so counts and shares are approximate.", "A shell's centre is the mean energy of the middle 80% of its filled states, over all its element's atoms, and its marks are the means around their 10% and 90% points. Its count includes its share of the bonds, so a formally empty shell has one too.", "Energies are from the Fermi level, and states are counted down to −12 eV, or −17 for V 3d and Cr 3d. A shell may have gaps between its marks, so its centre is a mean and needn't be a level. Weight in a distant band can pull a mark far out, and the centre too.", "Densities of states are of both spins, and are converged to about 5%, except beside narrow peaks and in dips. Those at the Fermi level are averaged over about 0.1 eV, so beside a steep edge they take in its tail.", "The rest of the states lies in shells that aren't named, such as most elements' outer s, or in no orbital, as between the atoms. Most metals' empty p shells aren't projected on, so their neighbours' counts and shares take in part of that weight.", "The remaining notes are on the crystal's structure and ground state.", "r²SCAN puts the magnetic metals Cr, Fe and Co too low in energy beside many of their compounds, so one that has been made can seem unstable, most of all where that element is among its competing phases.", "A non-collinear magnetic order, of which none was calculated, may be lower.", "r²SCAN can give a metal moments that are too large, or that the real one lacks, and can choose the wrong order."], "caution": "The crystal's structure or ground state is in some doubt; see the notes after the results.", "structure": {"cell": {"a": 5.352, "c": 3.777}, "sites": [["V", "1a", 0, 0, 0], ["Cr", "1c", 0.5, 0.5, 0], ["Rh", "2f", 0, 0.5, 0], ["Rh", "4k", 0.2486, 0.2486, 0.5]], "relaxed_in": "r²SCAN", "starting_structure": "a calculated one from the Alexandria database"}, "values": {"filled_shells": {"V 3d": {"electrons_per_atom": 3.7, "centre_eV": -2.34, "lower_mark_eV": -5.0, "upper_mark_eV": -0.4}, "Cr 3d": {"electrons_per_atom": 4.9, "centre_eV": -2.28, "lower_mark_eV": -4.9, "upper_mark_eV": -0.4}, "Rh 4d": {"electrons_per_atom": 8.2, "centre_eV": -3.1, "lower_mark_eV": -5.3, "upper_mark_eV": -0.9}}, "states_at_the_fermi_level_per_eV_per_atom": 0.99, "mean_states_per_eV_per_atom_in_ranges_from_the_fermi_level": {"−1.5 to 0 eV": 1.2, "−0.3 to 0 eV": 0.94, "0 to 0.3 eV": 0.98, "0 to 1.5 eV": 1.05}, "shares_at_the_fermi_level_percent": {"Rh 4d": 58, "V 3d": 16, "Cr 3d": 16, "the rest": 10}, "states_at_the_fermi_level_per_eV_per_atom_of_its_element": {"V 3d": 1.29, "Cr 3d": 1.26, "Rh 4d": 0.77}}, "ground_state": {"method": "r²SCAN", "program": "our DFT code", "energy_above_hull_meV_per_atom": 20, "magnetic_order": "antiferromagnetic", "kind_of_order_is_decided_in_this_method": false}, "notes_on_the_results": {"notes": ["Within 1.5 eV of the Fermi level the density of states, per eV and atom and averaged over about 0.1 eV, is highest (1.67) at −1.40 eV. Within 1.5 eV of the Fermi level it is lowest (0.90) at +0.75 eV.", "The remaining notes are on the crystal's structure and ground state.", "The magnetic order is undecided, since the lowest states are too close to rank with confidence."]}, "run_times": {"this_property": ["Our DFT code, r²SCAN single point with density of states (16 atoms, 245 k-points, 1,296-point k-mesh for the density of states, spin-polarised): 43 s on 16 vCPUs (AMD EPYC)."]}}